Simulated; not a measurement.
{"formula": "C9H27Si3Sn", "space_group": "R32", "property": "Mössbauer parameters", "of": {"nucleus": "119Sn"}, "method": {"name": "r²SCAN+rVV10", "program": "dft", "known_error": "In our tests its isomer shifts missed 27 measured ones by 0.12 mm/s on average, and its splittings were typically a quarter off, and too large for tin(II)."}, "notes": ["The parameters are for atoms at rest. Velocities are for the γ ray of 23.87 keV. The splitting has the sign of eQVzz, for the excited level's tabulated quadrupole moment Q of −132 mb (Stone, IAEA, INDC(NDS)-0833, 2021).", "The isomer shift is against CaSnO₃ or SnO₂, from the density at the nucleus by a straight line that is fitted to the measured shifts of 27 sites. How well it ranks similar crystals hasn't been tested.", "Spin–orbit coupling is left out, which can move the gradients at and beside Sn. In our tests it moved some heavy elements' by next to nothing, and Bi's in Bi₂Se₃ by over half.", "The remaining notes are on the crystal's structure and ground state.", "In a crystal of molecules, the gap in r²SCAN+rVV10 was typically 35 to 45% narrower than by G₀W₀ in our tests."], "caution": "The crystal's structure or ground state is in some doubt; see the notes after the results.", "structure": {"cell": {"a": 16.43, "c": 11.733}, "sites": [["Sn", "6c", 0, 0, 0.1195], ["Si", "18f", 0.0812, 0.1665, 0.2083], ["C", "18f", -0.003, 0.2159, 0.8053], ["C", "18f", 0.0562, 0.8997, 0.3645], ["C", "18f", 0.0841, 0.616, 0.81], ["H", "18f", -0.0164, 0.8446, 0.3794], ["H", "18f", 0.0374, 0.2901, 0.23], ["H", "18f", 0.0195, 0.5875, 0.8605], ["H", "18f", 0.0667, 0.9635, 0.4067], ["H", "18f", 0.0147, 0.238, 0.8939], ["H", "18f", -0.0256, 0.756, 0.1412], ["H", "18f", 0.0766, 0.8081, 0.0562], ["H", "18f", 0.0631, 0.2404, 0.7591], ["H", "18f", 0.1019, 0.8782, 0.4068]], "relaxed_in": "r²SCAN+rVV10", "starting_structure": "a measured one from the Crystallography Open Database"}, "values": {"sites": {"Sn": {"isomer_shift_mm_per_s": 1.58, "quadrupole_splitting_mm_per_s": -0.75, "Vzz_1e21_V_per_m2": 9.08, "asymmetry": 0, "Vzz_axis": "along c (towards a neighbouring Sn)"}}}, "ground_state": {"method": "r²SCAN+rVV10", "program": "dft", "energy_above_hull_meV_per_atom": 64, "magnetic_order": "none"}, "notes_on_the_results": {"notes": ["By Löwdin's projections, Sn's valence shell holds 1.27 s and 2.84 p electrons, of which the p orbital along the axis of Vzz holds 0.91 electrons, and the two across it 0.97 each on average. These counts move charge from anions to cations, so they compare only between sites with like neighbours, and to about 0.03 electron. In our tests an imbalance of under 0.2 electron followed the gradient poorly. In a few test crystals an s electron was worth about +3.6 mm/s of shift, and a p electron −0.4.", "The remaining notes are on the crystal's structure and ground state.", "The crystal's relaxation moved far from the starting structure."]}, "run_times": {"this_property": ["r²SCAN+rVV10 single point with electric field gradients (80 atoms, 54 k-points): 23 s on 16 vCPUs (AMD EPYC).", "r²SCAN+rVV10 single point (80 atoms, 54 k-points): 35 s on 16 vCPUs (AMD EPYC).", "Together these used 15 vCPU-minutes."]}}